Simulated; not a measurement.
{"step": "Al(CH3CH(CH2)CH3)3Br* → Al(CH3CH(CH2)CH3)3* + Br*", "abbreviations": {"CH3CH(CH2)CH3": "isobutyl, C4H9"}, "face": "γ-TiAl(110)", "about": "Part of a network of reactions for the thermal atomic layer deposition of TiAl on itself. The slab was cut from the crystal at rev-vdW-DF2's lattice (a = 2.808, c = 4.064 Å), and is 8.4 Å thick, with its lowest 57% of atoms held and Al outermost. Its indices are those of the usual four-atom cell, whose a is √2 times that one. In rev-vdW-DF2 it had the lowest surface energy, by only 1 to 3%, of 8 endings of 5 low-index faces that aren't polar, each in its smallest cell, at chemical potentials midway between those of the film's equilibria with its two neighbouring solids. In rev-vdW-DF2's tests of this slab with Cl, CO and an adatom, a finer k-mesh than the energies' moved an energy of adsorption by up to 0.02 eV (1.3%), a wider cell (where the site was the same) by 0.02 eV (1.4%), and more held layers by 0.09 eV (6.0%), where the percentages are of those energies' mean size. The film is taken to be this form of the crystal, though it may grow in another, or be amorphous. The clean slab has no moment in rev-vdW-DF2, but r²SCAN+rVV10 has a magnetic state that is 5 meV an atom lower, which isn't used.", "method": "Plane-wave PAW DFT in our DFT code. rev-vdW-DF2 made the structures and vibrations, from starts that learned potentials proposed, and r²SCAN+rVV10, optB88-vdW and RPBE are single points on those structures. optB88-vdW is close kin to rev-vdW-DF2, so their agreement shows little, and RPBE has no dispersion, so it binds large fragments too weakly. A star marks what is adsorbed. Each fragment is alone in its cell on a clean face, where a film that grows is crowded and rough. Energies are electronic, with no zero-point energy unless they say so. The slab is Al64Ti48, with its lowest 64 atoms held, in a cell of 1.83 nm² by 30 Å, with a dipole correction. Its k-mesh is 2×2 shifted for structures and 2×2 shifted for energies, which are extrapolated from a Gaussian smearing of 0.2 eV. Each energy had a search for lower electronic states. rev-vdW-DF2's also tested for a magnet, and the other methods have spin only where it found one. Wavenumbers are with the slab held still, so by the reduced mass the stretch of a bond to one of its atoms is too low, by up to about half where that atom is much the lighter. Reactants and products are each at their lowest found, and apart, from runs that aren't among those timed here. For a metal complex that any cycle doses, a whole silane, H2, O2, O3 and N2O, that is only among the forms in which it lands from the gas. Atoms count as bonded within 1.22 times the sum of their covalent radii plus 0.1 Å, and hollows of different stacking aren't told apart.", "search": "The learned potential PET-MAD began 18 scans and 40 guesses with the bonds half made, and refined the lowest, which it also tried at 24 other places. Another learned potential climbed from 32 copies of the lowest tops. DFT tried 4 of the lowest paths, and a lower one may exist. Moves between sites and conformers are taken to be faster than the step. One calculator jumped between all these structures, which is the likely cause of any warning on its trajectory's energy.", "known_errors": ["Against 15 barriers of small molecules on Ru, Rh, Ir and NiAl, derived from measurements (three are those of functionals that match molecular beams, one of them RPBE), the mean absolute error was 0.41 eV (46% of the mean size) in rev-vdW-DF2, 0.50 (55%) in r²SCAN+rVV10, 0.35 (39%) in optB88-vdW and 0.16 (18%) in RPBE. On average rev-vdW-DF2 put the 7 from the gas 0.56 eV (77%) too low, the 5 splittings on the surface 0.29 eV (31%) too low and the 3 recombinations 0.28 eV (22%) too high. In rev-vdW-DF2, 29 differences between them of over 0.2 eV (0.87 on average) were 58% off, and 86% had the right sign. So rev-vdW-DF2 missed our pass mark (0.2 eV and 25%, with differences under 50% off and 85% right in sign). RPBE met it. Trends between faces are barely tested. No measured case had a halogen, a precursor or a large ligand, or was on Mo or a silicide.", "In all 26 whole reactions that were checked against tabulated enthalpies (of metal halides, carbonyls and RuO₄), all four methods put the way from the gaseous precursor to the film too far uphill, by a mean 1.6 to 1.9 eV a molecule (47% to 57% of the mean size). Their spread doesn't show this error, and how it's shared among the steps is unknown.", "A random 162 steps were searched again on PET-MAD alone, about three times as hard and from another seed. In rev-vdW-DF2 its top was over 0.1 eV lower (about 14% of a typical barrier) in 24, and that much higher in 11. Only 10 of the lower ones were converged saddles that lead to the products, and those were at most 0.5 eV lower.", "As a test of the program alone, VASP made r²SCAN+rVV10 single points on the same structures for 1099 steps of smaller fragments without spin. Its barriers differed from our DFT code's by a mean 0.004 eV (0.6% of their mean size), and by at most 0.03."], "outcome": "On the lowest proposed path DFT couldn't converge this step's saddle, so the barrier is only an estimate, which may be too high or too low. The top is no stationary point: DFT relaxed it with its reacting coordinates held where PET-MAD's path was highest, and with springs on any other bond within the adsorbate that was about to part. ", "reaction_energy_eV": {"rev-vdW-DF2": 0.11, "r²SCAN+rVV10": 0.0, "optB88-vdW": 0.26, "RPBE": 0.39, "range": "0.39 eV, 205% of their mean size (0.26 eV without RPBE)", "signs": "too near zero to tell"}, "in_rev-vdW-DF2": {"apart": {"Al(CH3CH(CH2)CH3)3Br*": "Br to 1 Al", "Al(CH3CH(CH2)CH3)3*": "Al to 2 Al and 1 Ti; C to 1 Al (×2)", "Br*": "Br to 2 Al"}, "at_the_top": {"bonds_to_the_slab_Å": {"Br2–Al(s)": [2.57, 2.61]}, "own_bonds_Å": {"Al1–C3": 1.98, "C3–C6": 1.54, "C6–C8": 1.53, "C6–C12": 1.53, "Al1–C16": 1.99, "C16–C19": 1.54, "C19–C21": 1.53, "C19–C25": 1.53, "Al1–C29": 2.0, "C29–C32": 1.55, "C32–C34": 1.53, "C32–C38": 1.53}, "bader_charge_e": -0.95, "bader_charges_e": {"Al1": 2.2, "Br2": -0.8, "C3": -0.69, "C6": 0.08, "C8": 0.01, "C12": 0.01, "C16": -0.67, "C19": 0.1, "C21": 0.01, "C25": 0.01, "C29": -0.69, "C32": 0.08, "C34": 0.02, "C38": 0.02}, "work_function_eV": {"clean": 4.27, "with_it": 4.22}, "largest_move_of_a_slab_atom_Å": 0.08, "wavenumbers_cm-1": "3 23 31 33 41 46 47 50 52 57 64 66 68 82 86 113 134 137 174 201 221 242 247 256 260 272 275 296 340 342 362 373 383 404 417 472 541 567 600 644 682 699 789 792 807 892 894 896 921 925 932 935 941 946 985 993 1000 1012 1021 1058 1134 1142 1144 1157 1161 1165 1181 1184 1189 1295 1297 1305 1306 1307 1318 1338 1340 1345 1356 1358 1365 1380 1387 1392 1421 1423 1425 1433 1434 1437 1440 1442 1443 1447 1450 1453 2843 2859 2869 2873 2883 2893 2894 2896 2902 2903 2908 2912 2923 2926 2929 2953 2957 2962 2967 2969 2973 2986 2989 2992 2993 2996 3001", "structure_Å": "Al1 0.00 0.00 4.08; Br2 3.40 -2.14 2.22; C3 1.87 0.61 4.30; H4 2.48 -0.31 4.30; H5 1.92 0.97 5.36; C6 2.52 1.66 3.40; H7 2.36 1.36 2.34; C8 1.89 3.04 3.59; H9 0.82 3.04 3.34; H10 2.00 3.38 4.63; H11 2.38 3.80 2.95; C12 4.04 1.74 3.62; H13 4.51 0.76 3.43; H14 4.51 2.48 2.95; H15 4.27 2.03 4.66; C16 -0.52 -1.58 5.17; H17 -1.24 -1.20 5.92; H18 0.37 -1.87 5.76; C19 -1.11 -2.84 4.51; H20 -1.34 -3.58 5.30; C21 -0.09 -3.48 3.56; H22 0.86 -3.71 4.07; H23 0.14 -2.80 2.72; H24 -0.49 -4.42 3.14; C25 -2.42 -2.55 3.78; H26 -2.25 -1.86 2.93; H27 -3.16 -2.07 4.44; H28 -2.87 -3.47 3.37; C29 -1.49 1.04 3.25; H30 -2.00 0.44 2.48; H31 -1.12 1.95 2.74; C32 -2.51 1.44 4.34; H33 -2.90 0.52 4.80; C34 -3.71 2.20 3.75; H35 -4.21 1.60 2.97; H36 -3.38 3.15 3.29; H37 -4.46 2.44 4.52; C38 -1.84 2.27 5.44; H39 -2.55 2.57 6.22; H40 -1.03 1.71 5.94; H41 -1.39 3.19 5.02; Al(s) 2.28 -1.30 0.07; Al(s) 4.61 -2.99 0.07"}}, "notes": ["Whatever has over nine atoms other than H is in a wider cell than the rest. Each energy is taken against its own cell's clean slab."], "run_times": ["a search for a fragment's poses with the learned potential PET-MAD (153 atoms): 2,781 s on 16 vCPUs (Intel Xeon).", "a search for a step's saddles with the learned potential PET-MAD (153 atoms): 3,519 s on 16 vCPUs (Intel Xeon).", "rev-vdW-DF2 search for a saddle and its ends in our DFT code, with the learned potential PET-MAD choosing the steps (153 atoms): 5,026 s on 16 vCPUs (AMD EPYC).", "rev-vdW-DF2 relaxation of a slab in our DFT code (112 atoms): 58 s on 16 vCPUs (AMD EPYC).", "rev-vdW-DF2 single point on a slab in our DFT code, with a search for lower electronic states, 3 runs (112 to 153 atoms): 33 to 644 s each on 16 vCPUs (AMD EPYC).", "r²SCAN+rVV10 single point on a slab in our DFT code, with a search for lower electronic states, 2 runs (112 to 153 atoms): 129 to 164 s each on 16 vCPUs (AMD EPYC).", "optB88-vdW single point on a slab in our DFT code, with a search for lower electronic states, 2 runs (112 to 153 atoms): 51 to 69 s each on 16 vCPUs (AMD EPYC).", "RPBE single point on a slab in our DFT code, with a search for lower electronic states, 2 runs (112 to 153 atoms): 52 to 94 s each on 16 vCPUs (AMD EPYC, Intel Xeon).", "searches for saddles and their ends with a learned potential, and not DFT (153 atoms): 12 s on one shared H100.", "rev-vdW-DF2 force constants of an adsorbate by finite differences in our DFT code, 7 runs (153 atoms): 943 to 3,856 s each on 16 vCPUs (AMD EPYC, Intel Xeon)."]}